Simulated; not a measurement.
{"formula": "Ba2AgAu3Bi4", "space_group": "P-4m2", "property": "plasma frequency and Fermi velocity", "method": {"name": "r²SCAN+rVV10", "program": "The DFT code and BoltzTraP2 26.3.1", "known_error": "In our tests on 28 metals, its plasma frequencies missed the measured ones by 13% in the median and were mostly too high, most of all in the magnets Fe and FeSn, at 1.7 and 2.6 times the measured."}, "notes": ["BoltzTraP2 interpolated the bands from 476 irreducible k-points. The sums over the Fermi surface are at 300 K, without spin–orbit coupling. The plasma frequency is Drude's, unscreened. All electrons are taken to have one mean free path λ, which isn't calculated. Correlations that make electrons heavier are left out."], "structure": {"cell": {"a": 4.961, "c": 11.61}, "sites": [["Ba", "2g", 0, 0.5, 0.2406], ["Ag", "1a", 0, 0, 0], ["Au", "1b", 0.5, 0.5, 0], ["Au", "2g", 0, 0.5, 0.633], ["Bi", "1c", 0.5, 0.5, 0.5], ["Bi", "1d", 0, 0, 0.5], ["Bi", "2g", 0, 0.5, 0.8713]], "relaxed_in": "r²SCAN+rVV10", "starting_structure": "a calculated one from the Alexandria database"}, "values": {"plasma_frequency_eV": 3.87, "rms_fermi_velocity_1e5_m_per_s": 6.62, "resistivity_times_mean_free_path_1e-16_ohm_m2": 23.9, "lowest_plasma_frequency_eV": 2.08, "highest_plasma_frequency_eV": 4.5, "resistivity_times_mean_free_path_along_best_axis_1e-16_ohm_m2": 18.1, "resistivity_times_mean_free_path_along_worst_axis_1e-16_ohm_m2": 66.6}, "ground_state": {"method": "r²SCAN+rVV10", "program": "dft", "energy_above_hull_meV_per_atom": 24, "magnetic_order": "none"}, "notes_on_the_results": {"notes": ["The plasma frequency is 4.50 eV in the ab plane and 2.08 along c, with a root mean square of 3.87. On their own k-mesh, these sums have 0.37 states per eV and atom at the Fermi level.", "The resistivity times λ is 18.1 × 10⁻¹⁶ Ω m² in the ab plane and 66.6 along c, with a harmonic mean of 23.9."]}, "run_times": {"this_property": ["r²SCAN+rVV10 single point with band energies, 7 runs (10 atoms, 192 k-points): from 11 s (bands at 84 k-points) to 58 s (bands at 320 k-points) on 16 vCPUs (AMD EPYC), summing to 4.2 min.", "BoltzTraP2, band interpolation and Boltzmann transport, 4 runs (10 atoms, 5 bands): from 4 s (40 irreducible k-points) to 5 s (476 irreducible k-points) on 4 vCPUs (AMD EPYC), summing to 18 s.", "Together these used 68 vCPU-minutes."]}}